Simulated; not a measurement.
{"formula": "Y2MnIr4Si3", "space_group": "P-4m2", "property": "Mössbauer parameters", "of": {"nucleus": "193Ir"}, "method": {"name": "r²SCAN", "program": "dft", "known_error": "These runs use the DFT code's usual PAW data, as the ground state did."}, "notes": ["The hyperfine field rests on the calculated magnetic order, leaves out its orbital and dipolar parts, which can be as large, and isn't given as a value. It has hardly been tested at this nucleus, and may be several times off.", "Spin–orbit coupling is left out, which can move the gradients at and beside Ir. In our tests it moved some heavy elements' by next to nothing, and Bi's in Bi₂Se₃ by over half.", "The gradients are those of the magnetic state, whose order, uneven filling of the orbitals or slight distortion can give a site a gradient or an asymmetry that the structure's symmetry forbids.", "The remaining notes are on the crystal's structure and ground state.", "r²SCAN can give a metal moments that are too large, or that the real one lacks, and can choose the wrong order."], "structure": {"cell": {"a": 4.091, "c": 10.019}, "sites": [["Y", "2g", 0, 0.5, 0.2529], ["Mn", "1a", 0, 0, 0], ["Ir", "1c", 0.5, 0.5, 0.5], ["Ir", "1d", 0, 0, 0.5], ["Ir", "2g", 0, 0.5, 0.8645], ["Si", "1b", 0.5, 0.5, 0], ["Si", "2g", 0, 0.5, 0.6285]], "relaxed_in": "r²SCAN", "starting_structure": "a calculated one from the Alexandria database"}, "values": {"sites": {"Ir1": {"isomer_shift_mm_per_s": 0.07, "quadrupole_splitting_mm_per_s": 1.87, "Vzz_1e21_V_per_m2": 12.2, "asymmetry": 0, "Vzz_axis": "along c", "contact_hyperfine_field_T": null}, "Ir2": {"isomer_shift_mm_per_s": 0.04, "quadrupole_splitting_mm_per_s": 1.41, "Vzz_1e21_V_per_m2": 9.14, "asymmetry": 0, "Vzz_axis": "along c", "contact_hyperfine_field_T": null}, "Ir3": {"isomer_shift_mm_per_s": 1.56, "quadrupole_splitting_mm_per_s": 3.39, "Vzz_1e21_V_per_m2": 21.9, "asymmetry": 0.2, "Vzz_axis": "at right angles to c", "contact_hyperfine_field_T": null}}, "mean_isomer_shift_mm_per_s": 0.81}, "ground_state": {"method": "r²SCAN", "program": "dft", "energy_above_hull_meV_per_atom": 0, "magnetic_order": "antiferromagnetic"}, "notes_on_the_results": {"notes": ["The parameters are for atoms at rest. Velocities are for the γ ray of 73 keV. The splitting has the sign of eQVzz, for the ground level's tabulated quadrupole moment Q of +751 mb (Stone, IAEA, INDC(NDS)-0833, 2021). A site's number counts its element's sites in the structure's order.", "At Ir1 the calculation gives a contact hyperfine field of zero.", "At Ir2 the calculation gives a contact hyperfine field of zero.", "At Ir3 the calculation gives a contact hyperfine field of zero.", "By Löwdin's projections in the DFT code, Ir1's d orbitals hold 8.11 electrons, and dxy + dx²−y² − (dxz + dyz)/2 − dz² is −0.20, with z along the axis of Vzz; Ir2's d orbitals hold 8.11 electrons, and dxy + dx²−y² − (dxz + dyz)/2 − dz² is −0.18, with z along the axis of Vzz; Ir3's d orbitals hold 8.19 electrons, and dxy + dx²−y² − (dxz + dyz)/2 − dz² is −0.07, with z along the axis of Vzz. These counts move charge from anions to cations, so they compare only between sites with like neighbours, and to about 0.03 electron. A positive imbalance makes Vzz more positive, but uneven p orbitals, which aren't counted, often outweigh it.", "The isomer shift is against Ir metal, from the density at the nucleus by a straight line that is fitted to the measured shifts of 7 sites. So few sites make the known error itself unsure, and five of them are complex ions, which we calculated in salts of our own choice."]}, "run_times": {"this_property": ["r²SCAN single point with electric field gradients (20 atoms, 576 k-points, spin-polarised): 85 s on 16 vCPUs (Intel Xeon).", "r²SCAN single point with electric field gradients on a coarser k-mesh as a check (20 atoms, 288 k-points, spin-polarised): 3.6 min on 4 vCPUs (Intel Xeon).", "r²SCAN single point (20 atoms, 288 k-points, spin-polarised): 61 s on 16 vCPUs (AMD EPYC).", "Together these used 53 vCPU-minutes."]}}